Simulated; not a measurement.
{"formula": "Pb2Cl3F", "space_group": "C2/m", "property": "refractive index and optical absorption", "method": {"name": "r²SCAN with spin–orbit coupling, by independent particles, with the shift that would give HSE06's gap without the coupling, and without excitons, local fields or phonons", "program": "dft", "known_error": "In our tests it missed 15 measured gaps of compounds of Tl, Pb or Bi by 0.4 eV on average, mostly too low, and eight refractive indices were 4% too high."}, "notes": ["Each transition is smeared by 0.1 eV, which limits how well an onset is placed.", "In our tests on five halides of Tl or Pb, HSE06's gap with the coupling was 0.4 to 1.0 eV narrower than the measured one.", "The remaining notes are on the crystal's structure and ground state.", "Without spin–orbit coupling, the gap in r²SCAN+rVV10 of a halide of Tl or Pb is typically about 10% too narrow.", "With spin–orbit coupling a gap in r²SCAN+rVV10 is usually too narrow, so it needn't be nearer the real one than the gap without."], "values": {"refractive_index_at_long_wavelengths": 2.03, "electronic_permittivity": 4.13, "refractive_index_at_589_nm": 2.11, "refractive_index_at_589_nm_by_polarisation": {"at 4° from c": 2.09, "along b": 2.11, "nearly perpendicular to the bc plane": 2.11}, "birefringence_at_long_wavelengths": 0.023, "birefringence_at_589_nm": 0.024, "abbe_number": 19, "onset_of_direct_absorption_at_1_per_μm_eV": 3.96, "onset_above_band_gap_eV": 0.21, "onset_of_direct_absorption_at_10_per_μm_eV": 4.31, "direct_absorption_at_589_nm_per_μm": 0, "efficiency_of_an_ideal_solar_cell_0.5_μm_thick_by_direct_absorption_percent": 0.1}, "structure": {"cell": {"a": 15.805, "b": 4.272, "c": 10.472, "beta": 114.34}, "sites": [["Pb", "4i", 0.1051, 0, 0.4332], ["Pb", "4i", 0.3634, 0, 0.1785], ["Cl", "4i", 0.1559, 0, 1.0093], ["Cl", "4i", 0.2775, 0, 0.3833], ["Cl", "4i", 0.4447, 0, 0.7698], ["F", "4i", 0.0664, 0, 0.6492]], "relaxed_in": "r²SCAN+rVV10", "starting_structure": "a calculated one from the Alexandria database"}, "ground_state": {"method": "r²SCAN+rVV10", "program": "dft", "energy_above_hull_meV_per_atom": 100, "magnetic_order": "none"}, "notes_on_the_results": {"notes": ["Every transition is moved up by 0.63 eV, which without the coupling would make the least direct gap 4.21 eV, as in HSE06. The coupling narrows r²SCAN's least direct gap by 0.34 eV, to 3.25 eV, which the shift makes 3.87 eV. It narrows r²SCAN's band gap by 0.35 eV, and the same change turns the 4.09 eV in HSE06 into 3.75 eV.", "Some polarisation reaches 1 per μm at 3.91 eV, and at 4.03 eV all of them do, a spread of 0.12 eV. The first polarisation lies at 30° from c and the last at 47° from a, 83° apart.", "Up to 11 eV, the mean ε₂, smoothed by 0.1 eV, has peaks of 5.9 at 6.3 eV and 5.9 at 7.4 eV.", "Without the coupling, by the same functional and shift, absorption would reach 1 per μm at 4.37 eV, which is 0.28 eV above its band gap of 4.09 eV; the spread between polarisations would be 0.28 eV; the index at 589 nm would be 2.05; the Abbe number would be 23.8; a film's efficiency would be 0.0%."]}, "run_times": {"this_property": ["r²SCAN single point, 2 runs (12 atoms): 11 s (36 k-points) and 17 s (135 k-points) on 4 vCPUs (Intel Xeon).", "r²SCAN single point with band energies (12 atoms, 36 k-points, bands at 86 k-points): 10 s on 16 vCPUs (Intel Xeon).", "r²SCAN single point with band energies, 2 runs (12 atoms, 36 k-points): 10 s (bands at 25 k-points) and 15 s (bands at 26 k-points) on 4 vCPUs (Intel Xeon).", "HSE06 single point with band energies (12 atoms, 24 k-points, bands at 5 k-points): 19 s on 16 vCPUs (Intel Xeon).", "r²SCAN+SOC single point with band energies (12 atoms, 36 k-points, with a search for the band edges over many further k-points): 13 s on 16 vCPUs (Intel Xeon).", "r²SCAN+SOC single point with independent-particle optics (12 atoms, 36 k-points, 972-point k-mesh for the optics, 228 bands): 6.1 min on 16 vCPUs (Intel Xeon).", "r²SCAN single point with independent-particle optics (12 atoms, 36 k-points, 972-point k-mesh for the optics, 114 bands): 57 s on 16 vCPUs (Intel Xeon).", "r²SCAN single point with independent-particle optics (12 atoms, 54 k-points, 114 bands, k·p interpolation between the k-points): 97 s on 4 vCPUs (Intel Xeon).", "Together these used 2.2 vCPU-hours."]}}